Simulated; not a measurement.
{"formula": "Sr3CaZn4", "space_group": "P4/mmm", "property": "orbital make-up of the electronic states", "method": {"name": "r²SCAN, with Löwdin's projections of the states", "program": "our DFT code", "known_error": "In our tests on 61 crystals, our DFT code and VASP agreed within 0.05 eV on a centre and 1 point on a share nine times in ten, but another choice of orbitals often changes a share by 10 to 60% of itself, and typically moves a centre by 0.1 eV, or by 0.3 for an early metal's d and 0.7 for a metal's p."}, "notes": ["Our DFT code projects the states on free atoms' orbitals, made orthogonal by Löwdin's method, and our own script averages over energy, so counts and shares are approximate.", "A shell's centre is the mean energy of the middle 80% of its filled states, over all its element's atoms, and its marks are the means around their 10% and 90% points. Its count includes its share of the bonds, so a formally empty shell has one too.", "In our tests against measurement (in arXiv:1505.05245 and arXiv:2007.11150), r²SCAN put the d states of Zn and Cd 1.6 to 3.2 eV too high.", "Energies are from the Fermi level, and states are counted down to −17 eV. A shell may have gaps between its marks, so its centre is a mean and needn't be a level. Weight in a distant band can pull a mark far out, and the centre too.", "Densities of states are of both spins, and are converged to about 5%, except beside narrow peaks and in dips. Those at the Fermi level are averaged over about 0.1 eV, so beside a steep edge they take in its tail.", "The empty d shells of Sr and Ca are projected on for the shares, and not for the counts.", "The d shells of Sr and Ca are wide enough to take in part of the neighbours' states, so their weight at the Fermi level can be too high."], "caution": "Some of these results are doubtful; see the notes after them.", "values": {"filled_shells": {"Zn 3d": {"electrons_per_atom": 10.0, "centre_eV": -7.18, "lower_mark_eV": -7.2, "upper_mark_eV": -7.1}}, "states_at_the_fermi_level_per_eV_per_atom": 0.67, "mean_states_per_eV_per_atom_in_ranges_from_the_fermi_level": {"−1.5 to 0 eV": 0.59, "−0.3 to 0 eV": 0.69, "0 to 0.3 eV": 0.64, "0 to 1.5 eV": 0.56}, "shares_at_the_fermi_level_percent": {"Sr 4d": 43, "Ca 3d": 12, "the rest": 44}, "states_at_the_fermi_level_per_eV_per_atom_of_its_element": {"Sr 4d": 0.77, "Ca 3d": 0.67, "Zn 3d": 0.005}}, "structure": {"cell": {"a": 3.845, "c": 15.183}, "sites": [["Sr", "1a", 0, 0, 0], ["Sr", "2g", 0, 0, 0.2573], ["Ca", "1b", 0, 0, 0.5], ["Zn", "2h", 0.5, 0.5, 0.1283], ["Zn", "2h", 0.5, 0.5, 0.393]], "relaxed_in": "r²SCAN", "starting_structure": "a calculated one from the Alexandria database"}, "ground_state": {"method": "r²SCAN", "program": "our DFT code", "energy_above_hull_meV_per_atom": 45, "magnetic_order": "none"}, "notes_on_the_results": {"notes": ["Within 1.5 eV of the Fermi level the density of states, per eV and atom and averaged over about 0.1 eV, is highest (0.96) at −0.40 eV. It stays above half of that from −0.93 to +0.88 eV. Within 1.5 eV of the Fermi level it is lowest (0.22) at the lower end of that range.", "The rest of the states lies in shells that aren't named, such as most elements' outer s, or in no orbital, as between the atoms. At the Fermi level it is so large that the named shells are a poor description. Most metals' empty p shells aren't projected on, so their neighbours' counts and shares take in part of that weight."]}, "run_times": {"this_property": ["Our DFT code, r²SCAN single point with density of states, 2 runs (8 atoms, 243 k-points, 1,445-point k-mesh for the density of states): 13 s each on 16 vCPUs (AMD EPYC).", "Of these, the runs added for the analysis of the shells (methods run: r²SCAN) used 3.5 vCPU-minutes.", "Of these, the runs added for the analysis of the Fermi level (methods run: r²SCAN) used 3.5 vCPU-minutes.", "A calculation may also rest on runs that weren't added for it."]}}